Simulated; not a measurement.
{"material": "LiPtGa2", "structure_type": "space group Fm-3m", "space_group": "Fm-3m (225)", "method": "Plane-wave PAW DFT, on a perfect, fully ordered crystal. r²SCAN, PBEsol and RPBE each relaxed it at 0 K within its space group, and searched its primitive cell for a lower electronic or magnetic state. Each keeps its own lattice. The main method is r²SCAN, whose lattice and moments any further method takes, with no such search. Spin–orbit coupling is left out unless it's named. The linearised Boltzmann equation was solved with harmonic phonons and their couplings from density-functional perturbation theory. It leaves out thermal expansion, anharmonicity, defects, and scattering by other electrons or by spins. A mean resistivity is that of the mean conductivity. A mean free path is the Fermi surface's ρλ over the resistivity, unless it's weighted by the current.", "lab_check": "This method missed its lab check. At room temperature the main method differed from the measured phonon-limited resistivities of 10 compounds by a factor of 1.6 on average (7 too low). Studies of one compound can differ by 70%. It differed from 16 less certain values, most of which include defects' resistance, by a factor of 1.9 on average (15 too low).", "conventional_cell_by_method": {"r²SCAN": {"a_A": 6.103}, "PBEsol": {"a_A": 6.0861}, "RPBE": {"a_A": 6.2307}}, "primitive_cell_in_r²SCAN": {"vectors_A": [[0.0, 3.0515, 3.0515], [3.0515, 0.0, 3.0515], [3.0515, 3.0515, 0.0]], "fractional_sites": [["Li", 0.0, 0.0, 0.0], ["Pt", 0.5, 0.5, 0.5], ["Ga", 0.25, 0.25, 0.25], ["Ga", 0.75, 0.75, 0.75]]}, "by_method": {"r²SCAN": {"resistivity_uohm_cm": {"295 K": 10.6, "373 K": 13.6, "673 K": 25.0}, "at_295_K": {"mean_free_path_nm": 10.4, "current_weighted_mean_free_path_nm": 11.0}, "on_the_0_K_Fermi_surface": {"electron_phonon_coupling": 0.503, "transport_coupling": 0.495, "log_mean_phonon_meV": 10.9, "squared_plasma_energy_eV2": 53.5}}, "PBEsol": {"resistivity_uohm_cm": {"295 K": 9.69, "373 K": 12.4, "673 K": 22.9}, "at_295_K": {"mean_free_path_nm": 11.4, "current_weighted_mean_free_path_nm": 12.0}, "on_the_0_K_Fermi_surface": {"electron_phonon_coupling": 0.44, "transport_coupling": 0.434, "log_mean_phonon_meV": 11.4, "squared_plasma_energy_eV2": 51.2}}, "RPBE": {"resistivity_uohm_cm": {"295 K": 11.0, "373 K": 14.1, "673 K": 26.0}, "at_295_K": {"mean_free_path_nm": 10.3, "current_weighted_mean_free_path_nm": 10.8}, "on_the_0_K_Fermi_surface": {"electron_phonon_coupling": 0.479, "transport_coupling": 0.468, "log_mean_phonon_meV": 10.5, "squared_plasma_energy_eV2": 48.8}}, "r²SCAN with spin–orbit coupling": {"resistivity_uohm_cm": {"295 K": 12.3, "373 K": 15.7, "673 K": 28.8}, "at_295_K": {"mean_free_path_nm": 9.6, "current_weighted_mean_free_path_nm": 10.2}, "on_the_0_K_Fermi_surface": {"electron_phonon_coupling": 0.503, "transport_coupling": 0.491, "log_mean_phonon_meV": 11.0, "squared_plasma_energy_eV2": 45.8}}}, "mean_resistivity_at_295_K": {"range_across_methods_as_percent_of_their_mean": 24.0, "over_copper's_in_the_same_functional": {"r²SCAN": 6.38, "PBEsol": 5.98, "RPBE": 5.92, "r²SCAN with spin–orbit coupling": 7.4}}, "convergence_in_r²SCAN_at_295_K": {"meshes": {"electrons": [16, 16, 16], "phonons": [4, 4, 4], "scattering": [16, 16, 16]}, "compared_with": "only a scattering mesh of half the divisions", "largest_change_of_the_resistivity_along_an_axis_percent": 0.9}, "run_times": ["r²SCAN relaxation of the crystal, with a search for lower electronic states, in the DFT code (4 atoms): 20 s on 32 vCPUs (AMD EPYC).", "PBEsol relaxation of the crystal, with a search for lower electronic states, in the DFT code (4 atoms): 15 s on 32 vCPUs (AMD EPYC).", "RPBE relaxation of the crystal, with a search for lower electronic states, in the DFT code (4 atoms): 16 s on 32 vCPUs (AMD EPYC).", "r²SCAN phonons and phonon-limited resistivity, in the DFT code, 2 runs (4 atoms): 42 to 75 s each on one H100.", "PBEsol phonons and phonon-limited resistivity, in the DFT code, 2 runs (4 atoms): 213 to 340 s each on 32 vCPUs (AMD EPYC 9755, Intel Xeon).", "RPBE phonons and phonon-limited resistivity, in the DFT code, 2 runs (4 atoms): 149 to 305 s each on 32 vCPUs (AMD EPYC, AMD EPYC 9755).", "r²SCAN with spin–orbit coupling phonons and phonon-limited resistivity, in the DFT code, 2 runs (4 atoms): 97 to 99 s each on one H100."]}